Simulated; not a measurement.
{"material": "amorphous Ge₄₇Se₂₈Te₂₅", "nominal_atomic_percent": {"Ge": 47.0, "Se": 28.0, "Te": 25.0}, "how_its_cells_were_made": "A learned potential (a NEP) cooled 6 melts of about 100 atoms (starting temperature 1200 K) at 0.7 K/ps, under 0.3 GPa, and another, PET-MAD, annealed them. VASP, in r²SCAN+rVV10 without spin, then relaxed each glass's atoms and volume at 0 K. The melts were cooled under a load, which was chosen to bring six trial glasses near their measured densities. So fast a quench leaves more disorder than a real glass has, and the composition may really crystallise or unmix.", "cell": "Number 5 of 6. One cell's values scatter about the glass's.", "atoms_in_the_cell": {"Ge": 47, "Se": 28, "Te": 25}, "structure": {"method": "A learned potential's quench, last relaxed in r²SCAN+rVV10 by our DFT code.", "cubic_cell_side_angstrom": 14.2, "positions_angstrom": {"Ge": [[12.29, 1.81, 5.01], [6.0, 7.15, 2.39], [11.72, 2.81, 12.62], [14.06, 11.53, 5.44], [2.04, 2.68, 4.5], [3.13, 5.69, 1.28], [5.41, 9.3, 7.74], [10.6, 13.57, 12.22], [10.48, 12.73, 6.56], [11.4, 11.59, 1.13], [14.13, 13.96, 13.53], [9.2, 2.07, 6.44], [1.95, 9.51, 11.81], [9.05, 5.58, 0.62], [2.92, 3.54, 9.57], [9.29, 14.18, 2.5], [11.23, 4.14, 8.82], [3.35, 0.2, 1.02], [12.63, 10.5, 8.78], [7.31, 8.96, 13.63], [13.02, 5.74, 0.91], [9.02, 9.7, 7.6], [5.38, 3.24, 13.61], [13.17, 2.1, 2.2], [3.24, 12.44, 7.03], [11.92, 8.1, 6.15], [7.05, 0.42, 0.94], [5.49, 9.4, 10.27], [1.41, 14.04, 9.97], [12.77, 6.47, 12.79], [0.83, 5.84, 2.33], [4.84, 4.51, 6.23], [14.06, 10.06, 3.29], [6.85, 13.12, 8.27], [0.23, 5.46, 11.25], [3.21, 11.58, 12.53], [13.99, 9.12, 10.51], [6.49, 2.96, 9.17], [0.95, 3.86, 7.88], [8.86, 8.32, 3.13], [3.48, 8.79, 4.4], [5.7, 2.58, 3.19], [8.16, 1.67, 12.67], [1.09, 10.54, 1.15], [3.41, 0.71, 7.26], [10.13, 5.27, 5.28], [7.52, 11.62, 14.14]], "Se": [[5.71, 0.79, 12.98], [8.51, 11.47, 9.08], [4.08, 6.34, 3.52], [10.06, 2.87, 4.33], [12.36, 8.69, 12.22], [5.33, 0.09, 2.78], [7.34, 8.12, 6.98], [13.64, 3.42, 0.04], [3.57, 8.14, 6.84], [7.2, 2.96, 1.16], [11.05, 5.27, 2.11], [7.85, 5.93, 3.2], [14.2, 3.96, 3.65], [2.26, 13.78, 12.43], [2.35, 4.77, 5.96], [8.93, 0.3, 10.79], [6.49, 9.31, 3.07], [2.03, 11.79, 8.95], [4.86, 4.83, 8.76], [9.9, 10.52, 5.56], [0.33, 6.98, 9.45], [4.87, 1.94, 5.89], [3.6, 8.09, 10.82], [13.97, 9.4, 6.93], [5.53, 11.54, 6.7], [9.36, 8.11, 0.47], [13.86, 11.5, 13.67], [2.35, 11.66, 5.0]], "Te": [[1.62, 8.27, 14.1], [5.49, 11.8, 11.28], [0.83, 7.76, 4.21], [10.55, 5.27, 12.22], [11.55, 13.5, 4.15], [11.02, 0.53, 0.41], [8.07, 13.96, 5.86], [3.28, 3.07, 2.01], [10.9, 8.27, 8.72], [11.32, 1.55, 7.86], [3.61, 11.49, 0.96], [0.84, 1.22, 7.17], [9.98, 11.14, 12.92], [2.59, 4.52, 12.01], [8.17, 4.33, 7.19], [7.21, 3.98, 11.55], [12.52, 5.27, 6.62], [12.07, 9.04, 2.04], [5.6, 6.98, 14.04], [4.08, 1.07, 9.78], [13.42, 3.21, 10.4], [7.64, 8.19, 11.07], [0.79, 0.07, 2.24], [12.79, 13.6, 10.84], [8.8, 11.57, 2.35]]}}, "density": {"method": "The volume that VASP's r²SCAN+rVV10 gave after the learned potential's quench.", "known_error": "It was about 4% under the measured density in 32 chalcogenide glasses and films.", "g_per_cm3": 5.11}, "thermal_conductivity": {"method": "Calculated by the harmonic theory of Allen and Feldman, in r²SCAN+rVV10 without spin, by our plane-wave PAW DFT code. That relaxed the cell's atoms again at its volume, to 0.003 eV/Å, and found its force constants by perturbation theory, at 300 eV and Γ. They were interpolated to 4×4×4 wavevectors, with the long-ranged forces of the Born charges. A mode's diffusivity sums its couplings to the others by the heat flux, and we gave that sum's delta function a Gaussian's standard deviation of 0.37 meV, which is four spacings of the lower half of the modes. The modes have Bose–Einstein statistics, and the structure is frozen at every temperature. Anharmonicity, the long free paths of sound waves, any electrons' heat and a film's interfaces are left out.", "known_error": "It usually reads low, and it failed its check on changes. For about 35 chalcogenide glasses and films at room temperature, it gave a median of about 0.75 of the measured value, and 0.6 to 1.15 for eight in ten. Most bulk selenides read about 0.7, as did Ge₂Sb₂Te₅, the best-measured film, while one laboratory's films and two Te-rich glasses mostly read high. It followed the changes among bulk Ge–Ga–Se glasses, but among like tellurides it did worse than assuming none. Other temperatures are unchecked, and many such glasses soften or crystallise below 600 K.", "at_300_k_w_per_m_k": 0.177, "along_x_y_and_z_at_300_k_w_per_m_k": [0.197, 0.151, 0.183], "by_temperature_w_per_m_k": {"100 K": 0.16, "150 K": 0.17, "200 K": 0.174, "250 K": 0.176, "300 K": 0.177, "400 K": 0.178, "500 K": 0.178, "600 K": 0.179}}, "dielectric_response": {"method": "Perturbation theory in r²SCAN+rVV10 by our DFT code, on one shifted k-point, with the ions' part from the harmonic modes at Γ. One soft mode can dominate that part in a cell.", "known_error": "These weren't checked against measurements, and defect levels in a quenched cell's gap can inflate them. In 99 chalcogenide cells the electronic constant was a median 6% above that of a method in VASP, and the static one 9%. In this cell, the program warned that the k-points may be too few for this response.", "electronic_dielectric_constant": 13.8, "static_dielectric_constant": 25.4, "mean_born_charges_e": {"Ge": 2.28, "Se": -2.11, "Te": -1.93}}, "run_times": ["r²SCAN+rVV10 relaxation, perturbation theory with a field and Allen–Feldman sums in our DFT code (100 atoms): 804 s on 16 vCPUs (AMD EPYC)."]}